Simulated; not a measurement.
{"formula": "YbAlO3", "space_group": "Pnma", "property": "band gap", "method": {"name": "HSE06, without phonons or spin–orbit coupling", "program": "dft", "known_error": "We have no test on such magnets, and in our tests on 44 magnetic insulators of 3d metals HSE06 missed the measured gap by 0.7 eV on average."}, "notes": ["The least direct gap is taken within one spin.", "Spin–orbit coupling, which is left out, splits a partly filled f shell, and may change this gap markedly.", "Coordinates of k are in the reciprocal axes of the conventional cell.", "The remaining notes are on the crystal's structure and ground state.", "r²SCAN binds trivalent Yb too weakly, by about 0.6 eV for each Yb atom beyond its usual error, and divalent YbCl₂ by 0.4, in our tests against measurement. It also puts Yb's filled 4f levels too high, which narrows the gap of a compound of divalent Yb or closes it.", "r²SCAN can choose the wrong magnetic order, or give one to a crystal that really has none."], "caution": "The crystal's structure or ground state is in some doubt; see the notes after the results.", "values": {"band_gap_eV": 4.58, "gap_type": "indirect, but nearly direct", "valence_top_at": "Γ", "conduction_bottom_at": "zone-boundary point k = (0.5, 0, 0.5)", "least_direct_gap_eV": 4.6, "least_direct_gap_at": "Γ", "band_gap_with_spin_orbit_eV": null}, "measured": ["Measured: optical gap 5.0 eV (295 K, optical absorption edge)."], "structure": {"cell": {"a": 5.31, "b": 7.311, "c": 5.131}, "sites": [["Yb", "4c", 0.0567, 0.25, 0.4901], ["Al", "4a", 0, 0, 0], ["O", "4c", 0.474, 0.25, 0.5894], ["O", "8d", 0.1991, 0.5457, 0.6988]], "relaxed_in": "r²SCAN", "starting_structure": "a calculated one from the Materials Project"}, "ground_state": {"method": "r²SCAN", "program": "dft", "energy_above_hull_meV_per_atom": 23, "band_gap_eV": 0.78, "band_gap_with_spin_orbit_eV": 0.61, "magnetic_order": "ferromagnetic", "kind_of_order_is_decided_in_this_method": false}, "notes_on_the_results": {"notes": ["Both edges belong to the minority spin.", "HSE06 with spin–orbit coupling isn't set up here for magnets. The change that the coupling makes in r²SCAN would leave a gap of 4.41 eV, but what it does to this partly filled shell there needn't hold in HSE06.", "The remaining notes are on the crystal's structure and ground state.", "Learned potentials relaxed some other structures of this formula and put them higher, and DFT didn't calculate them, so one may still be lower.", "The magnetic order is undecided, since the lowest states are too close to rank with confidence.", "The gap depends on the order: in r²SCAN and on the same k-points, another state, with opposed spins and no net moment, has a gap that is 0.05 eV wider."]}, "run_times": {"this_property": ["HSE06 single point with band energies (20 atoms, 32 k-points, bands at 1 k-point, spin-polarised): 5.0 min on 16 vCPUs (AMD EPYC)."]}}